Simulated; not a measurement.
{"formula": "Sm2EuBeO5", "space_group": "P2_1/c", "property": "Bader charges", "method": {"name": "r²SCAN, with Bader's analysis of the density", "program": "our DFT code", "known_error": "In our tests on ten compounds of lanthanides with 4f in the core, our DFT code's charge on the lanthanide was 0.03 to 0.08 e higher than VASP's, and no other element's differed by more."}, "notes": ["Sites are numbered by element in the order of the structure's list, and are given only where an element's atoms differ by 0.05 e or more.", "A Bader charge is not an oxidation state: in a salt it's usually smaller, and in an alloy it also counts how the atoms share the space.", "Our own script averages the atoms' charges, and gives any maximum of the density on a bond between two like atoms of a non-metal or metalloid to those atoms.", "The remaining notes are on the crystal's structure and ground state.", "Sm is calculated as trivalent, with its 4f electrons held in the core, so their moment and levels are left out. Its PAW file is pslibrary's, regenerated with an added f projector that was set by agreement with VASP.", "r²SCAN can make the volume of a compound of divalent Eu 5% too small. Sm's empty 4f level may really lie below the conduction band, and narrow the gap.", "r²SCAN puts europium's filled 4f states too high, so the real gap may be much wider than r²SCAN's.", "r²SCAN can choose the wrong magnetic order, or give one to a crystal that really has none."], "caution": "The crystal's structure or ground state is in some doubt; see the notes after the results.", "structure": {"cell": {"a": 7.189, "b": 6.499, "c": 9.44, "beta": 90.3}, "sites": [["Sm", "4e", 0.0233, 0.083, 0.1752], ["Sm", "4e", 0.2507, 0.5963, 0.0236], ["Eu", "4e", 0.4791, 0.0813, 0.1722], ["Be", "4e", 0.2462, 0.1919, 0.9], ["O", "4e", 0.0576, 0.1848, 0.4325], ["O", "4e", 0.2271, 0.6665, 0.7776], ["O", "4e", 0.2322, 0.133, 0.7258], ["O", "4e", 0.2326, 0.5223, 0.4901], ["O", "4e", 0.4394, 0.1937, 0.4334]], "relaxed_in": "r²SCAN", "starting_structure": "a measured one from the Crystallography Open Database"}, "values": {"mean_charges_e": {"Sm": 2.14, "Eu": 1.54, "Be": 1.74, "O": -1.51}, "charges_of_unlike_sites_e": {"O1": -1.53, "O2": -1.43, "O3": -1.53, "O4": -1.52, "O5": -1.55}, "mean_basin_volumes_Å3": {"Sm": 14.4, "Eu": 16.7, "Be": 1.3, "O": 12.7}}, "ground_state": {"method": "r²SCAN", "program": "our DFT code", "energy_above_hull_meV_per_atom": 0, "magnetic_order_without_the_4f_moments_of_Sm": "ferromagnetic", "kind_of_order_is_decided_in_this_method": false}, "notes_on_the_results": {"notes": ["The remaining notes are on the crystal's structure and ground state.", "The magnetic order is undecided, since the lowest states are too close to rank with confidence.", "The gap depends on the order: in r²SCAN and on the same k-points, another state, with opposed spins and no net moment, has a gap that is 0.11 eV wider."]}, "run_times": {"this_property": ["Our DFT code, r²SCAN single point with Bader charges (36 atoms, 96 k-points, spin-polarised): 1.9 min on 16 vCPUs (AMD EPYC)."]}}